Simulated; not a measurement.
{"formula": "CaCuAlSi2", "space_group": "I-4m2", "property": "optical response and colour of a metal", "method": {"name": "r²SCAN", "program": "dft", "known_error": "In our tests on 21 metals, its reflectance near 633 nm missed the measured one by 4 percentage points in the median, but by 19 to 28 in copper, TiN and AuAl₂, and in an earlier test by 38 in VN."}, "notes": ["The spectrum is that of independent particles, without local fields or spin–orbit coupling. The free electrons' damping isn't calculated, but taken as 0.1 eV. The transitions between bands are smeared by 0.1 eV, and their lifetimes, which would smooth peaks and dips, are left out.", "A reflectance is a flat surface's at normal incidence, and the colour is that of its mirror reflection in daylight. They and ε are means over polarisations. The film is free-standing and has that mean ε, and the sunlight is AM1.5G. The sphere is far smaller than the wavelength, and a value for a range is a mean over photon energy.", "r²SCAN puts the filled d bands of Cu too high, so any transitions from them begin too low, in a true metal by some tenths of an eV.", "The lowest plasmon is taken as the first energy at which ε₁ rises through zero with an ε₂ under 2, or under 5 if that zero is sharp. The strongest peak of energy loss can lie far higher. Over 8 eV ε₁ often grazes zero, so the plasmon can be many eV wide, and another zero could have counted. Its energy hasn't been tested against measurement."], "values": {"unscreened_plasma_energy_of_free_electrons_eV": 3.64, "least_unscreened_plasma_energy_over_polarisations_eV": 3.36, "polarisation_of_plasmon_and_onset": "across c", "lowest_plasmon_eV": 15.38, "interband_onset_eV": null, "reflectance_percent": {"450 nm": 55, "550 nm": 48, "633 nm": 46, "650 nm": 45}, "permittivity_at_633_nm": {"ε1": 14, "ε2": 18}, "interband_ε2": {"0.5 eV": 18, "0.75 eV": 12, "1 eV": 13, "1.25 eV": 12, "1.5 eV": 12, "2 eV": 18, "3 eV": 19, "5 eV": 8.1}, "colour_CIELAB": {"L*": 75, "a*": 0, "b*": -6, "C*": 6}, "sunlight_absorbed_by_an_opaque_piece_percent": 51, "daylight_through_a_10_nm_film_percent": 21, "width_of_hyperbolic_range_eV": 0.0, "absorption_of_a_small_sphere_in_water_um2_per_um3": {"400 to 700 nm": 9.3, "700 to 1350 nm": 5.9}, "mean_interband_ε2_from_800_to_2500_nm": 13}, "structure": {"cell": {"a": 4.114, "c": 10.223}, "sites": [["Ca", "2a", 0, 0, 0], ["Cu", "2c", 0, 0.5, 0.25], ["Al", "2d", 0, 0.5, 0.75], ["Si", "4e", 0, 0, 0.3846]], "relaxed_in": "r²SCAN", "starting_structure": "a calculated one from the Alexandria database"}, "ground_state": {"method": "r²SCAN", "program": "dft", "energy_above_hull_meV_per_atom": 33, "magnetic_order": "none"}, "notes_on_the_results": {"notes": ["The free electrons' plasma energy is 3.64 eV (3.8 across c and 3.4 along c). The plasmon is given for light polarised across c, where the crystal conducts best. That polarisation's ε₁ first rises through zero at 0.95 eV, but with an ε₂ of 16 that is too damped to count as a plasmon. The lowest zero that is sharp, or has little loss, is the plasmon at 15.38 eV.", "Up to 8 eV, the mean ε₂ of the transitions between bands has a local peak of 24 at 2.7 eV. For light polarised across c, the ε₂ of the transitions between bands is already over 1 at 0.3 eV, the lowest energy that is looked at, so no onset is given. A clear window, in which it stays under 1 just above the plasmon, is looked for only where the plasmon lies under 5 eV.", "At 633 nm, by axis, ε is 11 + 12i across c and 18 + 30i along c. Depending on the polarisation, it reflects 41% across c and 55% along c, a contrast of 15 points by the unrounded values.", "The absorption of a small sphere of it in water has no strong, clear peak between 0.5 and 5 eV, but rises to 65 μm² per μm³ by 5 eV. The sphere's plasmon needs ε₁ near −3.5 and a small ε₂.", "From 2.63 eV to 3.20 eV, ε₁ is negative for one polarisation and positive for another, and that is the widest of several such stretches. But to count as hyperbolic it has to be larger in size than ε₂ in both, and no such range is 0.05 eV wide. Within that stretch it comes nearest at 2.80 eV, where ε is 4.9 + 23i across c and −2.4 + 21i along c."]}, "run_times": {"this_property": ["r²SCAN single point with independent-particle optics (5 atoms, 864 k-points, 53 bands, k·p interpolation between the k-points): 38 s on 4 vCPUs (AMD EPYC)."]}}